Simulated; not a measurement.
{"series": "Ions by the loss of vinyl from Sb(vinyl)ₙ, in the gas", "what_changes": "the number of vinyl ligands, n", "about": "These values are gathered from the members' own records, and the series may have further members that aren't given here. A pair of members is compared in the methods that have both. The methods disagree on it if two put it in opposite orders, each by more than any stated margin, and it's otherwise too close to tell if one is within that margin. Signs are counted likewise. A percentage is null where the mean size is within the margin. Agreement between methods doesn't show that they're right.", "quantities": [{"quantity": "the threshold at 0 K of dissociative attachment, with the electron on what is lost, in eV", "methods_and_checks": ["A threshold is the least energy that an electron has to bring for the parts at rest, with no barrier or resonance calculated, and a negative one means that the step gives out energy. Single points in PySCF, in a triple-zeta basis with diffuse functions (quadruple zeta for CCSD(T)), on ωB97X-D3(BJ) structures, with a shared spin–orbit shift and, unless the value is vertical, zero-point energy. A member may never have been made. Each ion has the lowest form that any start reached. Other isomers weren't searched for, and may lie lower. Thresholds of attachment aren't checked against measurements."], "members": [{"member": "e⁻ + Sb(vinyl) → Sb + C2H3⁻", "ωB97M-V": 1.81, "PBE0-D3(BJ)": 1.99, "r²SCAN-D4": 1.95, "B2GP-PLYP-D3(BJ)": 1.87, "CCSD(T)": 1.71}, {"member": "e⁻ + Sb(vinyl)2 → Sb(vinyl) + C2H3⁻", "ωB97M-V": 2.02, "PBE0-D3(BJ)": 2.18, "r²SCAN-D4": 2.11, "B2GP-PLYP-D3(BJ)": 2.1, "CCSD(T)": 1.99}, {"member": "e⁻ + Sb(vinyl)3 → Sb(vinyl)2 + C2H3⁻", "ωB97M-V": 2.0, "PBE0-D3(BJ)": 2.08, "r²SCAN-D4": 1.94, "B2GP-PLYP-D3(BJ)": 2.13, "CCSD(T)": 2.07}], "agreement": {"margin": 0.05, "all methods": {"on_each_member's_sign": {"agree": 3, "disagree": 0}, "on_each_pair's_order": {"agree": 1, "disagree": 1, "too_close_to_tell": 1}}, "PBE0-D3(BJ) against ωB97M-V": {"on_each_member's_sign": {"agree": 3, "disagree": 0}, "on_each_pair's_order": {"agree": 2, "disagree": 0, "too_close_to_tell": 1}, "mean_difference": 0.14, "mean_absolute_difference_as_percent_of_the_mean_size": 7.2, "mean_absolute_difference_in_changes_between_members_as_percent_of_their_mean_size": 47.6}, "r²SCAN-D4 against ωB97M-V": {"on_each_member's_sign": {"agree": 3, "disagree": 0}, "on_each_pair's_order": {"agree": 1, "disagree": 0, "too_close_to_tell": 2}, "mean_difference": 0.0567, "mean_absolute_difference_as_percent_of_the_mean_size": 5.0, "mean_absolute_difference_in_changes_between_members_as_percent_of_their_mean_size": 95.2}, "B2GP-PLYP-D3(BJ) against ωB97M-V": {"on_each_member's_sign": {"agree": 3, "disagree": 0}, "on_each_pair's_order": {"agree": 2, "disagree": 0, "too_close_to_tell": 1}, "mean_difference": 0.09, "mean_absolute_difference_as_percent_of_the_mean_size": 4.6, "mean_absolute_difference_in_changes_between_members_as_percent_of_their_mean_size": 33.3}, "CCSD(T) against ωB97M-V": {"on_each_member's_sign": {"agree": 3, "disagree": 0}, "on_each_pair's_order": {"agree": 2, "disagree": 0, "too_close_to_tell": 1}, "mean_difference": -0.02, "mean_absolute_difference_as_percent_of_the_mean_size": 3.4, "mean_absolute_difference_in_changes_between_members_as_percent_of_their_mean_size": 81.0}}}, {"quantity": "the threshold at 0 K of dissociative ionisation, in eV", "methods_and_checks": ["A threshold is the least energy that an electron has to bring for the parts at rest, with no barrier or resonance calculated, and a negative one means that the step gives out energy. Single points in PySCF, in a triple-zeta basis with diffuse functions (quadruple zeta for CCSD(T)), on ωB97X-D3(BJ) structures, with a shared spin–orbit shift and, unless the value is vertical, zero-point energy. A member may never have been made. Each ion has the lowest form that any start reached. Other isomers weren't searched for, and may lie lower. The check that follows covers only the members that are marked as within it. On 16 measured thresholds of dissociative ionisation (of halomethanes, three hydrides and three carbonyls), ωB97M-V is off by a mean of 0.25 eV (2.1%), which passes the limit of 3% that was set beforehand, as do its trends."], "members": [{"member": "e⁻ + Sb(vinyl) → Sb⁺ + C2H3 + 2 e⁻", "note": "One determinant may give only part of the spin–orbit lowering of the free Sb⁺, so thresholds that produce it may be too high.", "ωB97M-V": 11.09, "PBE0-D3(BJ)": 11.25, "r²SCAN-D4": 11.28, "B2GP-PLYP-D3(BJ)": 11.08, "CCSD(T)": 11.08}, {"member": "e⁻ + Sb(vinyl)2 → Sb(vinyl)⁺ + C2H3 + 2 e⁻", "ωB97M-V": 10.52, "PBE0-D3(BJ)": 10.55, "r²SCAN-D4": 10.5, "B2GP-PLYP-D3(BJ)": 10.45, "CCSD(T)": 10.53}, {"member": "e⁻ + Sb(vinyl)3 → Sb(vinyl)2⁺ + C2H3 + 2 e⁻", "ωB97M-V": 9.88, "PBE0-D3(BJ)": 9.79, "r²SCAN-D4": 9.67, "B2GP-PLYP-D3(BJ)": 9.81, "CCSD(T)": 9.95}], "agreement": {"margin": 0.05, "all methods": {"on_each_member's_sign": {"agree": 3, "disagree": 0}, "on_each_pair's_order": {"agree": 3, "disagree": 0}}, "PBE0-D3(BJ) against ωB97M-V": {"on_each_member's_sign": {"agree": 3, "disagree": 0}, "on_each_pair's_order": {"agree": 3, "disagree": 0}, "mean_difference": 0.0333, "mean_absolute_difference_as_percent_of_the_mean_size": 0.9, "mean_absolute_difference_in_changes_between_members_as_percent_of_their_mean_size": 20.7}, "r²SCAN-D4 against ωB97M-V": {"on_each_member's_sign": {"agree": 3, "disagree": 0}, "on_each_pair's_order": {"agree": 3, "disagree": 0}, "mean_difference": -0.0133, "mean_absolute_difference_as_percent_of_the_mean_size": 1.3, "mean_absolute_difference_in_changes_between_members_as_percent_of_their_mean_size": 33.1}, "B2GP-PLYP-D3(BJ) against ωB97M-V": {"on_each_member's_sign": {"agree": 3, "disagree": 0}, "on_each_pair's_order": {"agree": 3, "disagree": 0}, "mean_difference": -0.05, "mean_absolute_difference_as_percent_of_the_mean_size": 0.5, "mean_absolute_difference_in_changes_between_members_as_percent_of_their_mean_size": 5.0}, "CCSD(T) against ωB97M-V": {"on_each_member's_sign": {"agree": 3, "disagree": 0}, "on_each_pair's_order": {"agree": 3, "disagree": 0}, "mean_difference": 0.0233, "mean_absolute_difference_as_percent_of_the_mean_size": 0.3, "mean_absolute_difference_in_changes_between_members_as_percent_of_their_mean_size": 6.6}}}, {"quantity": "the threshold at 0 K of dissociative attachment, with the electron on what remains, in eV", "methods_and_checks": ["A threshold is the least energy that an electron has to bring for the parts at rest, with no barrier or resonance calculated, and a negative one means that the step gives out energy. Single points in PySCF, in a triple-zeta basis with diffuse functions (quadruple zeta for CCSD(T)), on ωB97X-D3(BJ) structures, with a shared spin–orbit shift and, unless the value is vertical, zero-point energy. A member may never have been made. Each ion has the lowest form that any start reached. Other isomers weren't searched for, and may lie lower. Thresholds of attachment aren't checked against measurements."], "members": [{"member": "e⁻ + Sb(vinyl) → Sb⁻ + C2H3", "ωB97M-V": 1.44, "PBE0-D3(BJ)": 1.46, "r²SCAN-D4": 1.33, "B2GP-PLYP-D3(BJ)": 1.51, "CCSD(T)": 1.39}, {"member": "e⁻ + Sb(vinyl)2 → Sb(vinyl)⁻ + C2H3", "ωB97M-V": 1.55, "PBE0-D3(BJ)": 1.53, "r²SCAN-D4": 1.38, "B2GP-PLYP-D3(BJ)": 1.56, "CCSD(T)": 1.48}, {"member": "e⁻ + Sb(vinyl)3 → Sb(vinyl)2⁻ + C2H3", "ωB97M-V": 1.41, "PBE0-D3(BJ)": 1.3, "r²SCAN-D4": 1.06, "B2GP-PLYP-D3(BJ)": 1.42, "CCSD(T)": 1.38}], "agreement": {"margin": 0.05, "all methods": {"on_each_member's_sign": {"agree": 3, "disagree": 0}, "on_each_pair's_order": {"agree": 1, "disagree": 0, "too_close_to_tell": 2}}, "PBE0-D3(BJ) against ωB97M-V": {"on_each_member's_sign": {"agree": 3, "disagree": 0}, "on_each_pair's_order": {"agree": 2, "disagree": 0, "too_close_to_tell": 1}, "mean_difference": -0.0367, "mean_absolute_difference_as_percent_of_the_mean_size": 3.4, "mean_absolute_difference_in_changes_between_members_as_percent_of_their_mean_size": 92.9}, "r²SCAN-D4 against ωB97M-V": {"on_each_member's_sign": {"agree": 3, "disagree": 0}, "on_each_pair's_order": {"agree": 1, "disagree": 0, "too_close_to_tell": 2}, "mean_difference": -0.21, "mean_absolute_difference_as_percent_of_the_mean_size": 14.3, "mean_absolute_difference_in_changes_between_members_as_percent_of_their_mean_size": 171.4}, "B2GP-PLYP-D3(BJ) against ωB97M-V": {"on_each_member's_sign": {"agree": 3, "disagree": 0}, "on_each_pair's_order": {"agree": 1, "disagree": 0, "too_close_to_tell": 2}, "mean_difference": 0.03, "mean_absolute_difference_as_percent_of_the_mean_size": 2.0, "mean_absolute_difference_in_changes_between_members_as_percent_of_their_mean_size": 42.9}, "CCSD(T) against ωB97M-V": {"on_each_member's_sign": {"agree": 3, "disagree": 0}, "on_each_pair's_order": {"agree": 2, "disagree": 0, "too_close_to_tell": 1}, "mean_difference": -0.05, "mean_absolute_difference_as_percent_of_the_mean_size": 3.4, "mean_absolute_difference_in_changes_between_members_as_percent_of_their_mean_size": 28.6}}}]}